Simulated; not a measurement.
{"material": "amorphous Zr₃₃Si₃₁Ti₁₉Hf₁₇ oxide", "nominal_atomic_percent": {"Hf": 5.67, "O": 66.67, "Si": 10.33, "Ti": 6.33, "Zr": 11.0}, "how_its_cells_were_made": "The learned potential PET-MAD-S 1.6 cooled 6 melts of about 100 atoms (starting temperature 3800 to 4300 K) at 84 to 95 K/ps, with its pressure corrected to DFT's, to 45% of their starting temperature, and then to 300 K in a few ps. VASP, in r²SCAN+rVV10 without spin, then relaxed each glass's atoms and volume at 0 K. Springs kept the hot anions from pairing. So fast a quench leaves more disorder than a real glass has, and the composition may really crystallise or unmix.", "cell": "Number 6 of 6. One cell's values scatter about the glass's.", "atoms_in_the_cell": {"Hf": 6, "O": 66, "Si": 10, "Ti": 6, "Zr": 11}, "structure": {"method": "A learned potential's quench, last relaxed in r²SCAN+rVV10 by our DFT code.", "cubic_cell_side_angstrom": 10.799, "positions_angstrom": {"Hf": [[7.22, 2.44, 10.03], [2.18, 0.29, 4.19], [3.18, 6.07, 2.01], [6.08, 8.62, 6.62], [8.92, 9.21, 9.13], [10.28, 6.91, 7.44]], "O": [[2.49, 8.91, 8.26], [1.1, 5.91, 7.73], [5.3, 2.2, 0.41], [3.53, 6.29, 9.07], [4.27, 6.61, 3.59], [6.36, 4.22, 10.43], [3.19, 0.77, 8.57], [1.9, 3.17, 8.01], [10.16, 4.27, 4.29], [5.45, 10.62, 6.62], [7.74, 9.97, 2.51], [0.66, 4.26, 10.45], [9.1, 0.5, 6.39], [1.7, 7.98, 5.84], [10.16, 9.05, 7.35], [4.89, 3.64, 4.26], [8.09, 6.1, 3.41], [4.23, 7.55, 0.77], [6.28, 1.28, 2.95], [0.6, 1.6, 10.32], [2.69, 10.5, 6.14], [10.03, 0.21, 1.62], [3.92, 2.52, 6.43], [1.78, 1.72, 2.72], [8.41, 7.24, 8.48], [9.13, 5.33, 0.74], [6.15, 9.57, 4.55], [8.12, 8.96, 0.17], [4.16, 0.55, 4.23], [1.92, 8.94, 10.63], [5.7, 10.28, 0.98], [4.92, 4.94, 1.49], [2.83, 0.78, 0.27], [10.15, 6.89, 5.37], [6.67, 6.77, 10.41], [7.55, 4.16, 5.54], [9.26, 5.12, 6.99], [3.4, 3.74, 10.49], [6.52, 7.53, 2.02], [4.3, 5.26, 6.32], [9.42, 8.57, 3.37], [1.47, 1.98, 5.29], [7.75, 1.16, 0.75], [10.44, 10.08, 10.16], [6.9, 5.14, 8.09], [5.76, 7.43, 8.12], [7.35, 7.48, 5.6], [0.7, 0.46, 7.62], [1.88, 6.55, 0.25], [2.34, 4.21, 2.19], [4.78, 9.2, 9.79], [9.16, 2.97, 10.47], [0.31, 10.16, 5.08], [10.73, 3.22, 1.77], [10.79, 8.07, 1.44], [7.83, 2.83, 7.9], [4.09, 8.19, 6.18], [1.71, 6.58, 3.48], [6.64, 1.44, 5.37], [10.62, 7.58, 9.56], [6.05, 1.22, 8.94], [8.62, 0.63, 9.23], [7.41, 9.62, 7.83], [7.34, 3.78, 2.28], [2.5, 4.41, 4.95], [1.94, 9.4, 3.21]], "Si": [[3.96, 3.88, 5.57], [0.78, 7.75, 0.07], [5.51, 0.23, 5.0], [10.08, 4.05, 0.52], [10.48, 10.49, 6.55], [6.84, 0.33, 1.82], [6.93, 6.59, 8.79], [7.88, 4.27, 7.16], [2.74, 8.99, 6.66], [4.92, 3.8, 0.32]], "Ti": [[9.69, 1.01, 10.75], [9.04, 5.47, 4.89], [2.36, 1.73, 7.07], [9.37, 9.36, 1.58], [5.88, 8.35, 0.49], [3.38, 7.87, 9.8]], "Zr": [[7.47, 8.18, 3.74], [7.26, 5.55, 1.46], [4.58, 0.46, 10.12], [6.66, 3.0, 3.94], [1.87, 2.58, 0.87], [1.13, 3.42, 3.77], [2.05, 4.86, 9.08], [0.57, 8.23, 3.96], [3.15, 6.5, 5.16], [1.54, 10.69, 9.52], [7.33, 0.8, 7.28]]}}, "density": {"method": "The volume that VASP's r²SCAN+rVV10 gave after the learned potential's quench.", "known_error": "It was 4% from the measured density (root mean square) in 45 oxide glasses and dense films.", "g_per_cm3": 4.88}, "thermal_conductivity": {"method": "Calculated by the harmonic theory of Allen and Feldman, in r²SCAN+rVV10 without spin, by our plane-wave PAW DFT code. That relaxed the cell's atoms again at its volume, to 0.003 eV/Å, and found its force constants by perturbation theory, at 500 eV and Γ. They were interpolated to 4×4×4 wavevectors, with the long-ranged forces of the Born charges. A mode's diffusivity sums its couplings to the others by the heat flux, and we gave that sum's delta function a Gaussian's standard deviation of 1.3 meV, which is four spacings of the lower half of the modes. The modes have Bose–Einstein statistics, and the structure is frozen at every temperature. Anharmonicity, the long free paths of sound waves, any electrons' heat and a film's interfaces are left out.", "known_error": "It usually reads low, and it failed its check on films. For about 55 bulk oxide glasses at room temperature, it gave a median 0.8 of the measured value, and 0.65 to 1.1 for eight in ten. About a quarter of those were measured as diffusivities, which we multiplied by our own heat capacities. For 19 oxide and nitride films the median was 0.8 too, but that range was 0.5 to 1.6, and it predicted the changes between one laboratory's films no better than assuming none. In–Zn and In–Ga–Zn oxides read 0.45 to 0.75, and no oxide of Hf or Zr could be checked. Other temperatures are nearly unchecked, and the cold values can be much lower still, as Si₃N₄'s was at 100 K.", "at_300_k_w_per_m_k": 0.806, "along_x_y_and_z_at_300_k_w_per_m_k": [0.807, 0.833, 0.778], "by_temperature_w_per_m_k": {"100 K": 0.384, "150 K": 0.542, "200 K": 0.658, "250 K": 0.743, "300 K": 0.806, "400 K": 0.888, "500 K": 0.936, "600 K": 0.965}}, "dielectric_response": {"method": "Perturbation theory in r²SCAN+rVV10 by our DFT code, on a shifted 2×2×2 mesh, with the ions' part from the harmonic modes at Γ. One soft mode can dominate that part in a cell.", "known_error": "These weren't themselves checked against measurements. In 356 oxide cells both constants were a median 2% above those of a method in VASP, whose static constant erred by about 25% against measured oxides. That one was 1.6 to 1.8 times too high for five of nine films with much La or Zr, and only 0.4 to 0.6 of the four highest measured constants, those of Nb₂O₅, SrTa₂O₆, LaLuO₃ and a bismuth borate.", "electronic_dielectric_constant": 3.85, "static_dielectric_constant": 14.4, "mean_born_charges_e": {"Hf": 4.83, "O": -2.24, "Si": 3.57, "Ti": 4.64, "Zr": 5.04}}, "run_times": ["r²SCAN+rVV10 relaxation, perturbation theory with a field and Allen–Feldman sums in our DFT code (99 atoms): 531 s on 16 vCPUs (AMD EPYC)."]}